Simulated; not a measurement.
{"formula": "EuO", "space_group": "Fm-3m", "property": "relaxed structure and ground state", "method": {"name": "r²SCAN", "program": "dft", "in_general": "The crystal is relaxed with density functional theory in a plane-wave PAW code, using r²SCAN, a meta-GGA functional, with spin. DFT starts from a learned potential's guess (PET-MAD or PET-OMat) where that lies near the starting structure, and from the starting structure too where the guess goes far. A few collinear magnetic orders are tried wherever a moment survives, and the relaxation keeps the starting symmetry unless such an order lowers it. All this is at 0 K, for perfectly ordered crystals, without zero-point energy, spin–orbit coupling, a Hubbard U or long-range dispersion forces.", "caveats": ["r²SCAN can make the volume of a compound of divalent Eu 5% too small. It also binds trivalent Eu too weakly, by about 0.6 eV for each Eu atom beyond its usual error, in our test against measurement.", "The ground state's runs didn't search the filling of the open d or f shell, so a state of lower energy, perhaps with a gap, may have been missed."]}, "notes": ["r²SCAN can make the volume of a compound of divalent Eu 5% too small. It also binds trivalent Eu too weakly, by about 0.6 eV for each Eu atom beyond its usual error, in our test against measurement."], "structure": {"cell": {"a": 5.047}, "sites": [["Eu", "4a", 0, 0, 0], ["O", "4b", 0.5, 0.5, 0.5]], "relaxed_in": "r²SCAN", "starting_structure": "a measured one from the Crystallography Open Database", "before_relaxation": {"space_group": "Fm-3m", "cell": {"a": 5.144}, "sites": [["Eu", "4a", 0, 0, 0], ["O", "4b", 0.5, 0.5, 0.5]]}}, "values": {"volume_Å3_per_atom": 16.07, "density_g_per_cm3": 8.68, "formation_energy_eV_per_atom": -3.03, "cohesive_energy_eV_per_atom": 5.54, "band_gap_eV": 0.0, "magnetic_order": "ferromagnetic", "net_spin_moment_μB_per_formula_unit": 6.98, "largest_atomic_spin_moment_μB": 6.65}, "measured": ["Measured at an unlisted temperature: a = 5.144 Å (Wyckoff, Crystal Structures, volume 1, 1963; COD 9008633). The relaxed volume is 5.5% smaller."], "notes_on_the_results": {"notes": ["Relaxed EuO: space group Fm-3m, 2 atoms in the primitive cell, 16.07 Å³ per atom, 8.68 g/cm³", "Neighbours: Eu has 6 O at 2.52 Å [EuO₆ octahedron]. O has 6 Eu at 2.52 Å. The shortest Eu–Eu distance is 3.57 Å.", "Formation energy: −3.030 eV per atom, from distorted bcc Eu (space group Cmme, antiferromagnetic in r²SCAN) and O₂ molecules.", "Magnetism: ferromagnetic, with a net moment of 6.98 μB per formula unit (μ₀M = 2.529 T). The pairs that O bridges at over 140° are Eu–O–Eu at 5.05 Å (180°). The moments within atomic spheres, whose radii are about 0.4 of each atom's shortest bond and so grow with it, are Eu 6.65, O −0.09 μB.", "This is the lowest state found from six collinear starts. On the structure relaxed from parallel spins, rougher runs with fewer k-points give the states these energies in meV per Eu, by the share of Eu–Eu pairs that are opposed: parallel, 0; 1/4 at 3.57 Å and half at 5.05 Å, +18.3; 1/3 at 3.57 Å and 1/3 at 5.05 Å, +24; 2/3 at 3.57 Å and none at 5.05 Å, +45; half at 3.57 Å and all at 5.05 Å, +52. With each relaxed and with the full k-points, the best other state of short period lies 43 meV per Eu higher. An order that turns over less often, as with two layers up and two down, or unevenly, as with one spin in four, lies closer to parallel spins, at +16.9 meV per Eu with the full k-points, but isn't counted as the best other state. The list leaves out further states, from +55 up.", "Band gap (r²SCAN): none, as the valence and conduction bands overlap, by at least 0.29 eV. The density of states at the Fermi level, averaged over about 0.1 eV, is 0.47 per eV per atom. Its spin polarisation is 84%, in favour of the majority spin. It isn't a half-metal: the minority spin has a gap of 3.83 eV, but the Fermi level lies 0.24 eV above it. But r²SCAN puts europium's filled 4f states too high, which often closes a gap, and makes what is said of the two spins unreliable. The electrons here nearly fill whole bands, so the real crystal may well be a semiconductor."], "on_the_method": {"caveats": ["The density of states at the Fermi level, averaged over about 0.1 eV, is 0.47 per eV per atom. Its spin polarisation is 84%, in favour of the majority spin. It isn't a half-metal: the minority spin has a gap of 3.83 eV, but the Fermi level lies 0.24 eV above it. But r²SCAN puts europium's filled 4f states too high, which often closes a gap, and makes what is said of the two spins unreliable."]}}, "run_times": {"this_calculation": ["r²SCAN single point, 7 runs (spin-polarised): from 5 s (2 atoms, 7×7×7 k-mesh) to 11 s (8 atoms, 128 k-points, light settings) on 4 vCPUs (Intel Xeon), summing to 54 s.", "r²SCAN single point (8 atoms, 2,000 k-points, spin-polarised): 53 s on 16 vCPUs (Intel Xeon).", "r²SCAN relaxation, 4 runs (spin-polarised): from 16 s (2 atoms, 14×14×14 k-mesh, 4 steps) to 2.6 min (4 atoms, 576 k-points, 5 steps) on 4 vCPUs (Intel Xeon), summing to 3.9 min.", "r²SCAN relaxation, 2 runs (spin-polarised): 62 s (4 atoms, 3,042 k-points, 2 steps) and 2.1 min (8 atoms, 432 k-points, 5 steps) on 16 vCPUs (Intel Xeon).", "r²SCAN single point with band energies, 2 runs (2 atoms, 20×20×20 k-mesh, spin-polarised): 13 s (bands at 199 k-points) and 42 s (bands at 3 k-points) on 4 vCPUs (Intel Xeon).", "Together these used 88 vCPU-minutes."]}}